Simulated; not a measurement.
{"formula": "Pt2Si", "space_group": "I4/mmm", "property": "relaxed structure and ground state", "method": {"name": "HSEsol", "program": "dft", "in_general": "The crystal is relaxed with density functional theory in a plane-wave PAW code, using HSEsol, a hybrid of PBEsol with a quarter of exact exchange at short range, with spin. DFT starts from a learned potential's guess (PET-MAD or PET-OMat) where that lies near the starting structure, and from the starting structure too where the guess goes far. A few collinear magnetic orders are tried wherever a moment survives, and the relaxation keeps the starting symmetry unless such an order lowers it. All this is at 0 K, for perfectly ordered crystals, without zero-point energy, spin–orbit coupling, a Hubbard U or long-range dispersion forces. Here r²SCAN relaxes each crystal first and searches its magnetic orders. HSEsol then relaxes it again on a coarser k-mesh, and its energy is corrected to the usual mesh by the change that r²SCAN shows between the two. In HSE06, where we tested it, that leaves an error of about 2 meV per atom in an insulator, and up to 20 in a metal. Where both functionals give a crystal no moments and a gap of over 0.15 eV, and r²SCAN shows that the coarser mesh displaces its structure, that is corrected in the same way.", "caveats": ["HSEsol keeps HSE06's screening length, which HSE06's authors chose partly by its agreement with 13 solids' measured band gaps."]}, "notes": ["HSEsol began from r²SCAN's result, and ran on a coarser k-mesh. Its energy is corrected to the usual mesh by the change that r²SCAN shows between the two, which in a metal leaves it uncertain by 5 to 20 meV per atom."], "structure": {"cell": {"a": 3.92, "c": 5.861}, "sites": [["Pt", "4d", 0, 0.5, 0.25], ["Si", "2a", 0, 0, 0]], "relaxed_in": "HSEsol", "starting_structure": "a measured one from the Crystallography Open Database", "before_relaxation": {"space_group": "I4/mmm", "cell": {"a": 3.948, "c": 5.963}, "sites": [["Pt", "4d", 0, 0.5, 0.25], ["Si", "2a", 0, 0, 0]]}}, "values": {"volume_Å3_per_atom": 15.01, "density_g_per_cm3": 15.42, "formation_energy_eV_per_atom": -0.862, "band_gap_eV": 0.0, "magnetic_order": "none"}, "measured": ["Measured at an unlisted temperature: a = 3.948 Å and c = 5.963 Å (Zeitschrift für Metallkunde 69, 524, 1978; COD 1539010). The relaxed volume is 3.1% smaller."], "notes_on_the_results": {"notes": ["Relaxed Pt₂Si: space group I4/mmm, 3 atoms in the primitive cell, 15.01 Å³ per atom, 15.42 g/cm³", "Neighbours: Pt has 4 Si at 2.45 Å and 6 Pt (4 at 2.77 and 2 at 2.93 Å). Si has 8 Pt at 2.45 Å [cube]. The shortest Si–Si distance is 3.92 Å.", "Formation energy: −0.862 eV per atom, from fcc Pt (space group Fm-3m, ferromagnetic in the lowest state that our search found in HSEsol, unlike the real metal) and Si (space group Fd-3m).", "Magnetism: no moments. No lower state with moments came from a search in r²SCAN, or from a start with high spins in HSEsol.", "r²SCAN had relaxed the crystal to 15.44 Å³ per atom.", "Band gap (HSEsol): none, so it is a metal."]}, "run_times": {"this_calculation": ["r²SCAN single point, 6 runs (3 atoms): from 3 s (8×8×8 k-mesh) to 6 s (17×17×17 k-mesh) on 4 vCPUs (AMD EPYC), summing to 29 s.", "r²SCAN relaxation (3 atoms, 800 k-points, 7 steps): 8 s on 4 vCPUs (AMD EPYC).", "r²SCAN relaxation (3 atoms, 17×17×17 k-mesh, 6 steps): 7 s on 16 vCPUs (AMD EPYC).", "HSEsol single point, 3 runs (3 atoms, 8×8×8 k-mesh): from 10 s to 31 s (spin-polarised) on 16 vCPUs, summing to 60 s.", "HSEsol relaxation (3 atoms, 8×8×8 k-mesh, 5 steps): 2.1 min on 16 vCPUs (Intel Xeon).", "Together these used 54 vCPU-minutes."]}}